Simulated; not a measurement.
{"formula": "CaCo2GeAs", "space_group": "I4mm", "property": "magnetic moments under pressure", "method": {"name": "r²SCAN, from cells of slightly less and more volume with the shape and atoms relaxed, at 0 K", "program": "dft", "known_error": "In our tests of r²SCAN on three strongly magnetic metals, the net moment's fall with pressure was within 12% of the measured one in two of them, but three times too small in YFe₂, and in 29 crystals whose d ln m/d ln V was 1 or more, another meta-GGA found no magnetic order in half, and typically differed by a factor of two in the rest."}, "notes": ["The remaining notes are on the crystal's structure and ground state.", "r²SCAN puts the magnetic metals Cr, Fe and Co too low in energy beside many of their compounds, so one that has been made can seem unstable, most of all where that element is among its competing phases.", "r²SCAN can give a metal moments that are too large, or that the real one lacks, and can choose the wrong order."], "caution": "The crystal's structure or ground state is in some doubt; see the notes after the results.", "structure": {"cell": {"a": 3.982, "c": 10.182}, "sites": [["Ca", "2a", 0, 0, 0], ["Co", "4b", 0, 0.5, 0.2485], ["Ge", "2a", 0, 0, 0.3655], ["As", "2a", 0, 0, 0.6324]], "relaxed_in": "r²SCAN", "starting_structure": "a calculated one from the Open Quantum Materials Database"}, "values": {"log_moment_slope_with_log_volume": 3.04, "hydrostatic_bulk_modulus_GPa": 90.3}, "ground_state": {"method": "r²SCAN", "program": "dft", "energy_above_hull_meV_per_atom": 48, "magnetic_order": "antiferromagnetic"}, "notes_on_the_results": {"notes": ["With 2% less and more volume (steps of 0.02 in ln V), and the shape and atoms relaxed, in the same magnetic order, the pressure changes by +1.92 and −1.70 GPa, which is a bulk modulus of 90.3 GPa. Each 1% of volume changes a by 0.29% and c by 0.41%.", "The integral of the spin density's size, which is 0.41 μB per atom, changes by −6.14% when squeezed and by +6.00% when stretched, so d ln m/d ln V is 3.04.", "The remaining notes are on the crystal's structure and ground state.", "In its magnetic order, a distortion strains the crystal by up to 1.3%, which is averaged out in the structure that is given."]}, "run_times": {"this_property": ["r²SCAN relaxation in a fixed cell, 8 runs (10 atoms, 560 k-points, spin-polarised): from 24 s (1 step) to 41 s (4 steps) on 16 vCPUs (AMD EPYC), summing to 4.3 min."]}}